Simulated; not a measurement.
{"formula": "NdCdTl", "space_group": "P6_3/mmc", "property": "electron–phonon coupling and superconductivity", "method": {"name": "An attempt at harmonic phonons and their coupling to the electrons by linear response in r²SCAN, without spin–orbit coupling", "program": "our DFT code", "known_error": "In our tests, several metals that have been made had an imaginary phonon in PBEsol, and of the 48 that didn't, three had one in r²SCAN."}, "notes": ["The run wasn't on the structure given, but on the one to which it relaxes again in r²SCAN without moments.", "The remaining notes are on the crystal's structure and ground state.", "A real form can lie above another if it is made at high pressure or temperature. DFT can also misrank two forms, as r²SCAN puts rutile above anatase, and hcp Co above bcc.", "Nd is calculated as trivalent, with its 4f electrons held in the core, so their moment and levels are left out. Its PAW file is pslibrary's, regenerated with an added f projector that was set by agreement with VASP.", "The ground state's values with spin–orbit coupling are our DFT code's without it, plus the changes that VASP finds in r²SCAN, since our DFT code can't add it with our PAW files that hold 4f electrons in the core."], "caution": "The crystal's structure or ground state is in some doubt; see the notes after the results.", "structure": {"cell": {"a": 4.952, "c": 7.584}, "sites": [["Nd", "2a", 0, 0, 0], ["Cd", "2c", "1/3", "2/3", 0.25], ["Tl", "2d", "1/3", "2/3", 0.75]], "relaxed_in": "r²SCAN", "starting_structure": "a calculated one from the Materials Project"}, "values": {"electron_phonon_coupling_lambda": null, "superconducting_temperature_without_4f_moments_K": null}, "ground_state": {"method": "r²SCAN", "program": "our DFT code", "energy_above_hull_meV_per_atom": 54, "magnetic_order_without_4f_moments": "ferromagnetic", "kind_of_order_is_decided_in_this_method": false}, "notes_on_the_results": {"notes": ["No value is given. The ground state has moments, which a run in PBEsol didn't keep, and this calculation is of the crystal without them.", "In r²SCAN it has an imaginary harmonic phonon, of 9.7i meV at Γ. The crystal may distort, or be held by its atoms' own motion, or the functional may be wrong. In that phonon, Cd has 71% of the atoms' mean square displacement and Tl 28%. That displacement is 100% along c. Of the mean square motion between Cd and its nearest neighbours (Tl), nearly all is across the bonds.", "The remaining notes are on the crystal's structure and ground state.", "The crystal lies 54 meV per atom above another structure of this formula, one from OQMD in space group P6_3mc.", "The magnetic order is undecided, since a rougher run with opposed spins, which are slight within the atomic spheres, ended near or below parallel spins and wasn't followed up. DFT often gives a metal weak moments, outside its 4f shells, that the real one lacks, so this one's may not be real. In the real crystal, ordered 4f spins can induce such weak moments, and set their order."]}, "run_times": {"this_property": ["Our DFT code, r²SCAN single point, 2 runs (6 atoms): 3 s (75 k-points) and 7 s (700 k-points) on 4 vCPUs (AMD EPYC).", "Our DFT code, r²SCAN relaxation (6 atoms, 320 k-points, 5 steps): 9 s on 4 vCPUs (AMD EPYC).", "Our DFT code, r²SCAN DFPT electron–phonon coupling with its ground state, Boltzmann resistivity and Eliashberg equations, stopped early after an imaginary phonon (6 atoms, 144 k-points, 18-point q-mesh): 3.3 min on 16 vCPUs (Intel Xeon).", "Together these used 54 vCPU-minutes."]}}